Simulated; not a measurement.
{"formula": "Lu2Sn2O7", "space_group": "Fd-3m", "property": "electronic permittivity and Born charges", "method": {"name": "HSE06 perturbation theory, with the ions held, on the structure from r²SCAN", "program": "dft", "known_error": "In our tests of HSE06 on 19 crystals without moments, the electronic permittivity was typically 2% from the measured one, and at worst 35% too low."}, "notes": ["The indices and the reflectance, at normal incidence, hold well below the gap and above the vibrations, and the polarisability is by Clausius and Mossotti's relation.", "Tensors have x along a and y in the plane of a and b, and a Born tensor is that of the atom at its site's listed position, with a row for each direction of the field. An element's sites are numbered in the structure's order.", "The structure's stability wasn't tested in HSE06.", "The values leave out spin–orbit coupling.", "The remaining notes are on the crystal's structure and ground state.", "The gap in r²SCAN is typically 20 to 30% too narrow, by our tests."], "values": {"electronic_permittivity": 3.86, "refractive_index": 1.97, "principal_refractive_indices": [1.966, 1.966, 1.966], "birefringence": 0.0, "reflectance_below_the_gap": 0.106, "electronic_polarisability_Å3_per_formula_unit": 15.9, "electronic_permittivity_tensor": [[3.86, 0, 0], [0, 3.86, 0], [0, 0, 3.86]], "born_charges_e": [{"site": "Lu", "mean": 3.8, "tensor": [[3.8, 0.02, 0.02], [0.02, 3.8, 0.02], [0.02, 0.02, 3.8]]}, {"site": "Sn", "mean": 4.13, "tensor": [[4.13, -0.23, -0.23], [-0.23, 4.13, -0.23], [-0.23, -0.23, 4.13]]}, {"site": "O1", "mean": -2.52}, {"site": "O2", "mean": -2.22, "tensor": [[-2.13, 0, 0], [0, -2.27, -0.31], [0, -0.31, -2.27]]}]}, "structure": {"origin_choice": 2, "cell": {"a": 10.3}, "sites": [["Lu", "16c", 0, 0, 0], ["Sn", "16d", 0.5, 0.5, 0.5], ["O", "8a", 0.125, 0.125, 0.125], ["O", "48f", 0.4098, 0.125, 0.125]], "relaxed_in": "r²SCAN", "starting_structure": "a calculated one from the Materials Project"}, "ground_state": {"method": "r²SCAN", "program": "dft", "energy_above_hull_meV_per_atom": 0, "magnetic_order": "none"}, "run_times": {"this_property": ["HSE06 single point (22 atoms, 2×2×2 k-mesh): 18 s on 16 vCPUs (AMD EPYC).", "HSE06 DFPT permittivity and Born charges with their ground state (22 atoms, 2×2×2 k-mesh, 4×4×4 k-mesh for the field's response in a reduced basis, 2×2×2 k-mesh for the exact exchange in that response): 7.5 min on 16 vCPUs (AMD EPYC).", "Together these used 2.1 vCPU-hours."]}}